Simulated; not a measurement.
{"material": "amorphous As₅Se₅₁S₄₄", "nominal_atomic_percent": {"As": 5.0, "S": 44.0, "Se": 51.0}, "how_its_cells_were_made": "A learned potential (a NEP) cooled 6 melts of about 100 atoms (starting temperature 1200 K) at 0.7 K/ps, under 0.3 GPa, and another, PET-MAD, annealed them. VASP, in r²SCAN+rVV10 without spin, then relaxed each glass's atoms and volume at 0 K. The melts were cooled under a load, which was chosen to bring six trial glasses near their measured densities. So fast a quench leaves more disorder than a real glass has, and the composition may really crystallise or unmix.", "cells": 6, "density": {"method": "The volume that VASP's r²SCAN+rVV10 gave after the learned potential's quench.", "known_error": "It was about 4% under the measured density in 32 chalcogenide glasses and films.", "g_per_cm3": 3.31}, "thermal_conductivity": {"method": "Calculated by the harmonic theory of Allen and Feldman, in r²SCAN+rVV10 without spin, by our plane-wave PAW DFT code. That relaxed each cell's atoms again at its volume, to 0.003 eV/Å, and found its force constants by perturbation theory, at 300 eV and Γ. They were interpolated to 4×4×4 wavevectors, with the long-ranged forces of the Born charges. Those forces are left out in cell 5, where the filled and empty levels at that k-point, which may be a defect's, lie within 0.5 eV, and the levels there are smeared by 0.05 eV. A mode's diffusivity sums its couplings to the others by the heat flux, and we gave that sum's delta function a Gaussian's standard deviation of 0.43 to 0.45 meV, which is four spacings of the lower half of the modes. The modes have Bose–Einstein statistics, and the structure is frozen at every temperature. Anharmonicity, the long free paths of sound waves, any electrons' heat and a film's interfaces are left out.", "known_error": "It usually reads low, and it failed its check on changes. For about 35 chalcogenide glasses and films at room temperature, it gave a median of about 0.75 of the measured value, and 0.6 to 1.15 for eight in ten. Most bulk selenides read about 0.7, as did Ge₂Sb₂Te₅, the best-measured film, while one laboratory's films and two Te-rich glasses mostly read high. It followed the changes among bulk Ge–Ga–Se glasses, but among like tellurides it did worse than assuming none. Other temperatures are unchecked, and many such glasses soften or crystallise below 600 K.", "numerical_tests": "In tests on about ten chalcogenide cells, another k-point moved the value at 300 K by up to 4%, and the recommended 500 eV by about 1% at most. Leaving out the Born charges' forces lowered it by 2 to 6%. VASP's force constants, with our own sum, gave 7% more in one cell. Twice the atoms moved GeSe₂'s by −1 ± 3%.", "cautions": ["Some of these results are doubtful; see the notes after them."], "at_300_k_w_per_m_k": 0.131, "its_standard_error_over_the_cells": 0.003, "by_cell_at_300_k_w_per_m_k": {"1": 0.139, "2": 0.126, "3": 0.123, "4": 0.139, "5": 0.129, "6": 0.131}, "thermal_diffusivity_at_300_k_mm2_per_s": 0.101, "by_temperature_w_per_m_k": {"100 K": 0.122, "150 K": 0.127, "200 K": 0.13, "250 K": 0.131, "300 K": 0.131, "400 K": 0.132, "500 K": 0.132, "600 K": 0.132}, "notes_on_the_results": {"cautions": ["In cells 1 and 2, some interpolated modes away from Γ are imaginary, and are left out."]}}, "minimum_thermal_conductivity": {"method": "Cahill and Pohl's formula, for comparison, with the speeds of sound from Voigt's averages of VASP's r²SCAN+rVV10 elastic constants. For those a learned potential proposed how the ions follow a strain.", "known_error": "It reads high. For about 35 chalcogenides, the value at 300 K was a median 1.3 times the measured one, and 1.1 to 2.1 for eight in ten. Such cells' Young's moduli average about 14% under the measured ones, so the speeds are probably a little low.", "longitudinal_and_transverse_speeds_km_per_s": [2.11, 1.1], "at_300_k_w_per_m_k": 0.25, "at_high_temperature_w_per_m_k": 0.25}, "thermodynamics": {"method": "Our harmonic sums over the same r²SCAN+rVV10 modes of our DFT code, at constant volume.", "known_error": "They weren't checked against measurements. They leave out anharmonicity, expansion, the glass transition and the configurational entropy.", "heat_capacity_j_per_g_k": {"100 K": 0.27, "150 K": 0.328, "200 K": 0.362, "250 K": 0.382, "300 K": 0.394, "400 K": 0.408, "500 K": 0.415, "600 K": 0.419}, "vibrational_entropy_at_300_k_j_per_k_and_mole_of_atoms": 39.5, "zero_point_energy_mev_per_atom": 32.4}, "vibrations": {"method": "Our sums over the same harmonic r²SCAN+rVV10 modes and Allen–Feldman diffusivities of our DFT code, with the cells pooled. A participation ratio is 1 where all atoms share a mode's energy equally.", "known_error": "They weren't checked against measurements. In four cells of various glasses, VASP's wavenumbers agreed within about 5 cm⁻¹ (root mean square). So small a cell describes the lowest band poorly, and overstates a localised mode's participation ratio.", "columns": ["per cent of the modes", "their mean diffusivity in mm²/s", "per cent of the conductivity at 300 K", "their mean participation ratio at Γ", "per cent of the infrared intensity at Γ, by the Born charges of cells 1, 2, 3, 4 and 6"], "by_wavenumber_per_cm": {"0 to 50": [19.3, 0.275, 57.2, 0.44, 2.5], "50 to 100": [21.1, 0.135, 30.4, 0.4, 6.9], "100 to 150": [13.3, 0.06, 8.3, 0.25, 7.0], "150 to 200": [8.7, 0.019, 1.7, 0.11, 8.4], "200 to 250": [9.6, 0.011, 1.0, 0.08, 19.3], "250 to 300": [6.4, 0.006, 0.3, 0.05, 9.2], "300 to 350": [7.8, 0.007, 0.5, 0.05, 22.9], "350 to 400": [7.9, 0.006, 0.4, 0.05, 15.9], "400 to 450": [2.2, 0.001, 0.0, 0.03, 2.5], "450 to 500": [3.1, 0.001, 0.0, 0.03, 4.6], "500 to 550": [0.5, 0.002, 0.0, 0.03, 0.5], "550 to 600": [0.1, 0.0, 0.0, 0.02, 0.4], "600 to 650": [0.1, 0.0, 0.0, 0.02, 0.0]}}, "dielectric_response": {"method": "Perturbation theory in r²SCAN+rVV10 by our DFT code, on one shifted k-point, with the ions' part from the harmonic modes at Γ. One soft mode can dominate that part in a cell, so these are medians over cells 1, 2, 3, 4 and 6.", "known_error": "These weren't checked against measurements, and defect levels in a quenched cell's gap can inflate them. In 99 chalcogenide cells the electronic constant was a median 6% above that of a method in VASP, and the static one 9%.", "electronic_dielectric_constant": 5.99, "static_dielectric_constant": 6.98, "mean_born_charges_e": {"As": 1.67, "S": -0.22, "Se": 0.05}}, "run_times": ["r²SCAN+rVV10 relaxation, perturbation theory with a field and Allen–Feldman sums in our DFT code, 5 runs (97 to 101 atoms): 714 to 971 s each on 16 vCPUs (AMD EPYC).", "r²SCAN+rVV10 relaxation, perturbation theory and Allen–Feldman sums in our DFT code (99 atoms): 872 s on 16 vCPUs (AMD EPYC)."]}